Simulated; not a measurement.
{"formula": "PrPtF7", "space_group": "P2_1/c", "property": "elastic stiffness", "method": {"name": "r²SCAN, from the stresses under strains of about 1% with the atoms relaxed, at 0 K", "program": "our DFT code", "known_error": "In our tests of r²SCAN on semiconductors and insulators without moments, the bulk modulus was typically 6% from the measured one (167 crystals), and the shear modulus 4%, mostly too high (57)."}, "notes": ["The constants are the independent ones, in Voigt's notation, with x along a and y in the plane of a and b.", "The first three moduli are a polycrystal's, as Hill's means of Reuss's and Voigt's bounds, and they give the sound speeds and the Debye temperature. The hydrostatic bulk modulus is a single crystal's, in the limit of zero pressure. The minimum conductivity is Cahill's estimate of what vibrations alone would carry in the same solid fully disordered, at high temperature, and isn't the crystal's.", "An elastically stable crystal can still have unstable vibrations.", "With 4f held in the core, any softening from those electrons' order or their response to a strain is left out. In our tests on 19 such crystals of trivalent lanthanides, eight of them elements, the bulk modulus was typically 4% from the measured one.", "The values leave out spin–orbit coupling.", "The remaining notes are on the crystal's structure and ground state.", "Pr is calculated as trivalent, with its 4f electrons held in the core, so their moment and levels are left out. Its PAW file is pslibrary's, regenerated with an added f projector that was set by agreement with VASP.", "Pr's filled 4f level can really lie above the anions' bands, and narrow the gap greatly.", "The gap in r²SCAN is usually too narrow, unless a real 4f level lies inside it.", "With spin–orbit coupling a gap in r²SCAN is usually too narrow, so it needn't be nearer the real one than the gap without.", "The ground state's values with spin–orbit coupling are our DFT code's without it, plus the changes that VASP finds in r²SCAN, since our DFT code can't add it with our PAW files that hold 4f electrons in the core."], "caution": "Some of these results are doubtful; see the notes after them.", "structure": {"cell": {"a": 9.177, "b": 5.573, "c": 12.301, "beta": 118.47}, "sites": [["Pr", "4e", 0.1889, 0.2386, 0.2635], ["Pt", "4e", 0.2731, 0.7442, 0.0418], ["F", "4e", 0.033, 0.7422, 0.9511], ["F", "4e", 0.0383, 0.6097, 0.7294], ["F", "4e", 0.261, 0.5628, 0.1716], ["F", "4e", 0.2723, 0.036, 0.1271], ["F", "4e", 0.2801, 0.0523, 0.4616], ["F", "4e", 0.2898, 0.5704, 0.4148], ["F", "4e", 0.4871, 0.2358, 0.3638]], "relaxed_in": "r²SCAN", "starting_structure": "a calculated one from the Materials Project"}, "values": {"bulk_modulus_GPa": 45.3, "shear_modulus_GPa": 25.7, "young_modulus_GPa": 64.9, "poisson_ratio": 0.26, "elastically_stable": true, "elastic_constants_GPa": {"C11": 92.8, "C12": 27.1, "C13": 43.4, "C22": 48.7, "C23": 36.3, "C33": 80.3, "C44": 49.8, "C55": 41.2, "C66": 32.0, "C15": 22.4, "C25": -13.1, "C35": 3.0, "C46": -20.6}, "density_g_per_cm3": 5.63, "hydrostatic_bulk_modulus_GPa": 42.2, "bulk_modulus_bounds_GPa": [42.2, 48.4], "shear_modulus_bounds_GPa": [19.2, 32.3], "universal_anisotropy_index": 3.6, "bulk_over_shear_modulus": 1.76, "young_moduli_along_x_y_z_GPa": [50.8, 23.5, 45.7], "linear_compressibilities_along_x_y_z_per_TPa": [3.69, 17.7, 2.35], "longitudinal_sound_speed_km_per_s": 3.76, "transverse_sound_speed_km_per_s": 2.14, "mean_sound_speed_km_per_s": 2.38, "debye_temperature_K": 284, "minimum_lattice_thermal_conductivity_W_per_m_K": 0.72}, "ground_state": {"method": "r²SCAN", "program": "our DFT code", "energy_above_hull_meV_per_atom": 0, "magnetic_order_without_4f_moments": "none"}, "notes_on_the_results": {"notes": ["The crystal is so anisotropic that its polycrystal's shear modulus, and what follows from that, is only a rough guide.", "The remaining notes are on the crystal's structure and ground state.", "The ground state's band edges weren't searched for again with spin–orbit coupling, so its gap with that may be too wide."]}, "run_times": {"this_property": ["Our DFT code, r²SCAN relaxation in a fixed cell for the elastic constants, 9 runs (36 atoms, 36 k-points): from 20 s (5 steps) to 80 s (6 steps) on 16 vCPUs, summing to 6.9 min."]}}